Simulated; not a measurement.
{"formula": "Sr3Al2Si2", "space_group": "Immm", "property": "optical response and colour of a metal", "method": {"name": "r²SCAN", "program": "dft", "known_error": "In our tests on 21 metals, its reflectance near 633 nm missed the measured one by 4 percentage points in the median, but by 19 to 28 in copper, TiN and AuAl₂, and in an earlier test by 38 in VN."}, "notes": ["The spectrum is that of independent particles, without local fields or spin–orbit coupling. The free electrons' damping isn't calculated, but taken as 0.1 eV. The transitions between bands are smeared by 0.1 eV, and their lifetimes, which would smooth peaks and dips, are left out.", "A reflectance is a flat surface's at normal incidence, and the colour is that of its mirror reflection in daylight. They and ε are means over polarisations. The film is free-standing and has that mean ε, and the sunlight is AM1.5G. The sphere is far smaller than the wavelength, and a value for a range is a mean over photon energy.", "The lowest plasmon is taken as the first energy at which ε₁ rises through zero with an ε₂ under 2, or under 5 if that zero is sharp. The strongest peak of energy loss can lie far higher."], "values": {"unscreened_plasma_energy_of_free_electrons_eV": 2.33, "least_unscreened_plasma_energy_over_polarisations_eV": 0.74, "polarisation_of_plasmon_and_onset": "along a", "lowest_plasmon_eV": 0.72, "interband_onset_eV": 0.69, "width_of_clear_window_above_plasmon_eV": 0.0, "reflectance_percent": {"450 nm": 42, "550 nm": 43, "633 nm": 40, "650 nm": 40}, "permittivity_at_633_nm": {"ε1": 11, "ε2": 12}, "interband_ε2": {"0.5 eV": 5.1, "0.75 eV": 6.2, "1 eV": 9.2, "1.25 eV": 9.1, "1.5 eV": 8.1, "2 eV": 12, "3 eV": 13, "5 eV": 5.2}, "colour_CIELAB": {"L*": 71, "a*": -2, "b*": 1, "C*": 2}, "sunlight_absorbed_by_an_opaque_piece_percent": 60, "daylight_through_a_10_nm_film_percent": 29, "width_of_hyperbolic_range_eV": 0.4, "absorption_of_a_small_sphere_in_water_um2_per_um3": {"400 to 700 nm": 12, "700 to 1350 nm": 4.1}, "mean_interband_ε2_from_800_to_2500_nm": 7.6}, "structure": {"cell": {"a": 4.206, "b": 4.854, "c": 19.182}, "sites": [["Sr", "2a", 0, 0, 0], ["Sr", "4j", 0.5, 0, 0.1849], ["Al", "4i", 0, 0, 0.4332], ["Si", "4j", 0.5, 0, 0.3612]], "relaxed_in": "r²SCAN", "starting_structure": "a measured one from the Crystallography Open Database"}, "ground_state": {"method": "r²SCAN", "program": "dft", "energy_above_hull_meV_per_atom": 0, "magnetic_order": "none"}, "notes_on_the_results": {"notes": ["The free electrons' plasma energy is 2.33 eV (3.0 along a, 2.6 along b and 0.7 along c). The plasmon is given for light polarised along a, where the crystal conducts best. With the transitions between bands, the lowest plasmon lies at 0.72 eV, where that polarisation's ε₁ rises through zero and ε₂, with the free electrons' part, is 3.6. With such a loss a zero counts only if its width is under a fifth of its energy, and this one's is 0.13 eV, which depends on the assumed damping. By axis, the lowest plasmons are: 0.72 eV along a, none under 8 eV (a zero at 0.89 eV is too damped) along b and none under 8 eV (a zero at 0.12 eV is too damped) along c.", "Up to 8 eV, the mean ε₂ of the transitions between bands has local peaks of 16 at 2.2 eV and 14 at 3.2 eV. For light polarised along a, the ε₂ of the transitions between bands first reaches 1 at 0.69 eV. It is over 1 at the plasmon, so no clear window, in which it would stay under 1, opens there.", "At 633 nm, depending on the polarisation, it reflects 42% along a, 36% along b and 42% along c, a contrast of 7 points by the unrounded values.", "Between 0.5 and 5 eV, a small sphere of it in water absorbs with its most prominent peak at 0.67 eV, where its cross-section for each volume is 8.3 μm² per μm³ and ε is −2.8 + 3.9i for the polarisation that absorbs most. By 5 eV that cross-section has risen further, to 102. The sphere's plasmon needs ε₁ near −3.5 and a small ε₂.", "From 0.3 eV, the lowest energy that is looked at, to 0.70 eV the crystal is hyperbolic: ε₁ is negative for one polarisation and positive for another, and in both larger in size than ε₂. The loss matters least at 0.41 eV, where ε is −36 + 13i along a, −21 + 24i along b and 22 + 1.7i along c. Its upper end is set by the negative ε₁, where ε is −6.5 + 6.5i along b."]}, "run_times": {"this_property": ["r²SCAN single point with independent-particle optics (7 atoms, 320 k-points, 69 empty bands): 3.0 min on 4 vCPUs (AMD EPYC)."]}}